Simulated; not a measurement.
{"formula": "Ba7IrAu3", "space_group": "Cm", "property": "Bader charges", "method": {"name": "r²SCAN, with Bader's analysis of the density", "program": "our DFT code", "known_error": "In our tests on over 100 crystals, our DFT code's and VASP's mean charges of an element differed by 0.01 e in the median, and by about 0.3 e at most, in perchlorates, where our DFT code's match a calculation with all the electrons."}, "notes": ["Sites are numbered by element in the order of the structure's list, and are given only where an element's atoms differ by 0.05 e or more.", "A Bader charge is not an oxidation state: in a salt it's usually smaller, and in an alloy it also counts how the atoms share the space.", "Our own script averages the atoms' charges, and gives any maximum of the density on a bond between two like atoms of a non-metal or metalloid to those atoms.", "Electrons between the atoms, as in an electride, count as an atom's unless the density has a maximum there.", "The values leave out spin–orbit coupling."], "structure": {"cell": {"a": 9.983, "b": 12.161, "c": 7.985, "beta": 114.37}, "sites": [["Ba", "2a", 0, 0, 0], ["Ba", "2a", 0.1776, 0, 0.6074], ["Ba", "2a", 0.5014, 0, 0.1453], ["Ba", "4b", 0.0863, 0.3416, 0.6613], ["Ba", "4b", 0.2615, 0.2504, 0.2293], ["Ir", "2a", 0.3277, 0, 0.3622], ["Au", "2a", 0.814, 0, 0.5196], ["Au", "4b", 0.4071, 0.2285, 0.9186]], "relaxed_in": "r²SCAN", "starting_structure": "a calculated one from the Alexandria database"}, "values": {"mean_charges_e": {"Ba": 0.97, "Ir": -2.09, "Au": -1.56}, "charges_of_unlike_sites_e": {"Ba1": 1.04, "Ba2": 0.99, "Ba3": 0.98, "Ba4": 0.9, "Ba5": 0.98, "Au1": -1.48, "Au2": -1.59}, "mean_basin_volumes_Å3": {"Ba": 36.4, "Ir": 43.0, "Au": 48.0}}, "ground_state": {"method": "r²SCAN", "program": "our DFT code", "energy_above_hull_meV_per_atom": 59, "magnetic_order": "none"}, "run_times": {"this_property": ["Our DFT code, r²SCAN single point with Bader charges (11 atoms, 245 k-points): 31 s on 16 vCPUs (AMD EPYC)."]}}